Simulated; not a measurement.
{"formula": "Sr7W4O19", "space_group": "C2/m", "property": "effective masses", "method": {"name": "r²SCAN without spin–orbit coupling or phonons, as the bare bands' conductivity masses, averaged over each edge's carriers at 300 K", "program": "The DFT code and BoltzTraP2 26.3.1", "known_error": "We have no test on bands as narrow as its holes', whose masses depend strongly on the functional, and whose real carriers often hop as small polarons, while in our tests the electrons' masses of 12 semiconductors were 8% off HSE06's."}, "notes": ["A carrier's mass is the harmonic mean over directions.", "The distance to the next band is the least at one k-point, among the states within 0.1 eV of the edge.", "A density-of-states mass gives the effective density of states at 300 K, and can lie under the conductivity mass where a band isn't parabolic.", "Spin–orbit coupling on its heavy atoms can change the masses markedly.", "Coordinates of k are in the reciprocal axes of the conventional cell.", "The remaining notes are on the crystal's structure and ground state.", "In a wide-gap oxide of Ti, V, Nb, Ta, Mo or W, the gap in r²SCAN is typically 0 to 15% below the measured edge of absorption, by our tests."], "structure": {"cell": {"a": 13.728, "b": 5.597, "c": 10.442, "beta": 98.17}, "sites": [["Sr", "2a", 0, 0, 0], ["Sr", "4i", 0.0829, 0, 0.6615], ["Sr", "4i", 0.2924, 0, 0.9125], ["Sr", "4i", 0.3604, 0, 0.5474], ["W", "4i", 0.1748, 0, 0.2825], ["W", "4i", 0.4638, 0, 0.1808], ["O", "2b", 0, 0.5, 0], ["O", "4i", 0.1007, 0, 0.4277], ["O", "4i", 0.1949, 0, 0.1118], ["O", "4i", 0.4535, 0, 0.3559], ["O", "8j", 0.0713, 0.2598, 0.2149], ["O", "8j", 0.1219, 0.2549, 0.8706], ["O", "8j", 0.2426, 0.2582, 0.6539]], "relaxed_in": "r²SCAN", "starting_structure": "a calculated one from the Materials Project"}, "values": {"electron_mass_mₑ": 1.5, "electron_masses_by_direction_mₑ": {"along b": 0.52, "at 16° from [101]": 14, "along [10−1]": 21}, "electron_density_of_states_mass_mₑ": 3.9, "effective_density_of_conduction_states_at_300_K_per_cm3": 2e+20, "conduction_bottom_at": "zone-boundary point k = (1, 0, 0)", "distance_to_the_next_conduction_band_eV": 0.01, "hole_mass_mₑ": 12, "hole_masses_by_direction_mₑ": {"at 8° from a": 8.4, "at 8° from the normal to the ab plane": 13, "along b": 17}, "hole_density_of_states_mass_mₑ": 10, "effective_density_of_valence_states_at_300_K_per_cm3": 8.2e+20, "valence_top_at": "zone-boundary point k = (0, 0, 0.5)", "distance_to_the_next_valence_band_eV": 0.0}, "ground_state": {"method": "r²SCAN", "program": "dft", "energy_above_hull_meV_per_atom": 4, "magnetic_order": "none"}, "run_times": {"this_property": ["r²SCAN single point with band energies, 5 runs (30 atoms, 30 k-points): from 15 s (bands at 50 k-points) to 49 s (bands at 279 k-points) on 16 vCPUs (AMD EPYC), summing to 2.8 min.", "BoltzTraP2, band interpolation and Boltzmann transport (30 atoms, 12 bands, 550 irreducible k-points): 8 s on 4 vCPUs (AMD EPYC).", "Together these used 46 vCPU-minutes."]}}